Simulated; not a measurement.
{"formula": "KNaLaCl5", "space_group": "C2/c", "property": "refractive index and optical absorption", "method": {"name": "r²SCAN+rVV10 by independent particles, moved to HSE06's gap, without excitons, local fields, phonons or spin–orbit coupling", "program": "dft", "known_error": "In our tests on 54 crystals with direct gaps over 1.2 eV, it missed the refractive index measured below the gap by 3% on average, while Abbe numbers were about a quarter too high, and absorption near the edge was often only half the measured."}, "notes": ["r²SCAN+rVV10 misplaces the f levels of La, so the transitions from or to them are unreliable.", "The onsets rest on HSE06's gap, which is too narrow in such halides, and leave out excitons, which lower a real edge and so take back part of that error. In our tests on five, that gap lay from 1.5 eV under the measured edge of absorption to 0.3 above it.", "The remaining notes are on the crystal's structure and ground state.", "The gap of a halide in r²SCAN+rVV10 is typically 25 to 35% too narrow, by our tests."], "caution": "Some of these results are doubtful; see the notes after them.", "values": {"refractive_index_at_long_wavelengths": 1.61, "electronic_permittivity": 2.59, "refractive_index_at_589_nm": 1.63, "refractive_index_at_589_nm_by_polarisation": {"along c": 1.61, "along b": 1.64, "perpendicular to the bc plane": 1.64}, "birefringence_at_long_wavelengths": 0.028, "birefringence_at_589_nm": 0.03, "abbe_number": 42, "onset_of_direct_absorption_at_1_per_μm_eV": 6.17, "onset_above_band_gap_eV": 0.04, "onset_of_direct_absorption_at_10_per_μm_eV": 6.4, "direct_absorption_at_589_nm_per_μm": 0, "efficiency_of_an_ideal_solar_cell_0.5_μm_thick_by_direct_absorption_percent": 0.0}, "structure": {"cell": {"a": 8.57, "b": 12.734, "c": 9.798, "beta": 106.9}, "sites": [["K", "4e", 0, 0.3686, 0.25], ["Na", "4e", 0, 0.678, 0.25], ["La", "4a", 0, 0, 0], ["Cl", "4e", 0, 0.11, 0.25], ["Cl", "8f", 0.1398, 0.1836, 0.6283], ["Cl", "8f", 0.179, 0.4368, 0.9659]], "relaxed_in": "r²SCAN+rVV10", "starting_structure": "a calculated one from the Alexandria database"}, "ground_state": {"method": "r²SCAN+rVV10", "program": "dft", "energy_above_hull_meV_per_atom": 125, "magnetic_order": "none"}, "notes_on_the_results": {"notes": ["Every transition is moved up by 1.08 eV, which makes the least direct gap 6.13 eV, as in HSE06. That is also its band gap.", "The transition across r²SCAN+rVV10's least direct gap, at Γ, is forbidden or nearly so: its Kane energy 2|p|²/m is under 0.01 eV. The first transition at that point whose mean Kane energy is 1 eV or more lies 0.70 eV higher.", "Some polarisation reaches 1 per μm at 6.15 eV, and at 6.24 eV all of them do, a spread of 0.10 eV. The first polarisation lies at 18° from c and the last at 41° from a, 84° apart.", "Up to 13 eV, the mean ε₂, smoothed by 0.1 eV, has peaks of 3.3 at 7.6 eV, 3.2 at 9.9 eV and 2.5 at 11.8 eV.", "Spin–orbit coupling, which is left out, narrows the band gap by 0.08 eV, and may move the onsets by as much."]}, "run_times": {"this_property": ["HSE06 single point with band energies (16 atoms, 12 k-points, bands at 6 k-points): 30 s on 16 vCPUs (Intel Xeon).", "r²SCAN+rVV10 single point with independent-particle optics (16 atoms, 45 k-points, 177 bands, k·p interpolation between the k-points): 44 s on 16 vCPUs (Intel Xeon).", "r²SCAN+rVV10 single point with independent-particle optics (16 atoms, 45 k-points, 1 k-point for the optics, 73 empty bands): 21 s on 16 vCPUs (Intel Xeon).", "Together these used 25 vCPU-minutes."]}}